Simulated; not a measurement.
{"property": "core-level binding energies and their shifts (XPS)", "surface": "dried amorphous SiO₂, with strained, exposed Si and 1.4 free OH per nm²", "species": "BuNH2 (butylamine), adsorbed whole. Its N is bonded to 1 Si of the surface.", "structure_from": "r²SCAN+rVV10 in our DFT code relaxed it, after a search with a learned potential. It's the lowest structure found in which the adsorbate stays whole, and its reactions, which may lead lower, weren't searched for.", "series": ["Core levels after adsorption of ammonia and the primary amines, RNH2, on dried amorphous SiO₂, with strained, exposed Si and 1.4 free OH per nm², changing the group R", "Core levels after adsorption of butyl compounds, BuX, on dried amorphous SiO₂, with strained, exposed Si and 1.4 free OH per nm², changing the head group X", "Core levels after adsorption of BuNH2 on amorphous SiO₂, changing how the surface is ended"], "slab": "The slab was cut from a glass that the learned potential PET-MAD-S 1.6 quenched from the melt, and that r²SCAN+rVV10 relaxed to zero stress. Its lower part is held, and the cut bonds there are capped with H or OH. That potential chose which silanols to condense, and annealed the top, and r²SCAN+rVV10 then chose among several forms. Here its cell has 58 O, 29 Si, 19 H, 4 C and N in all, on 1.45 nm², which makes 0.69 of the added species per nm². This is one patch of 1.5 nm² of one glass, whose sites differ from each other and from other patches'. It has strained small rings, and hollows about 5 Å deep. Its two silanols are a vicinal pair, with no hydrogen bond. One top Si is strongly flattened, and may be unusually reactive. The clean face is metastable, as a rearranged form of a slab of 95 atoms lies about 2.4 eV lower in r²SCAN+rVV10.", "definition": "A binding energy is the energy that takes one electron out of that atom's core shell, with the other electrons relaxed and the nuclei held, as in the main line of an X-ray photoelectron spectrum (XPS). It counts from the clean face's vacuum level, with the substrate's own lines held where they are on the clean face, as spectra are aligned in practice. A measured spectrum counts from the sample's Fermi level, and so lies several eV lower, so it's the distances between the lines here, the substrate's included, that compare with one. A shift is this line less the other, so that a positive one is a higher binding energy. Its initial-state part is the change in the depth of the shell's Kohn–Sham level without a hole, and its final-state part is the rest, which is negative where the hole is better screened. Satellites, multiplets and vibrations are left out.", "method": "Plane-wave PAW DFT in VASP 6.6.1, in r²SCAN, HSE06 and PBEsol, all on that one structure, with a cutoff of 450 eV, real-space projectors, Gaussian smearing of 0.05 eV, the Γ point, and the Coulomb kernel cut off across the vacuum. The PAW files are O, Si_GW, H, C and N_GW. Each energy is the difference of two self-consistent total energies, with and without the hole (ΔSCF). The hole is spherical and has no spin, and the rest of the core is frozen. The runs have no spin. The electron leaves the slab. Our own classical correction turns the thin slab, with a hole in every cell, into a thick solid with one hole. It treats the hole as a charge in a layered dielectric (after Komsa and Pasquarello, Phys. Rev. Lett. 110, 095505, 2013), whose permittivity is the slab's own answer to a field in r²SCAN. With a hole the bands' fillings are held, with few or no empty bands, so VASP's warnings of too few bands and of their order are expected. The energy is minimised until a step gains under 3 meV, or for at most 16 steps (twice, if those still gain over 30), in PBEsol from the ground state's orbitals, and then in each other functional from the last one's. That aims at the state which grows out of the ground state, though where the hole pulls an empty level down, electrons can drift into it. Charges are Bader's, from critic2, and count the hole's own. They're only a rough guide to a shift, since a hole makes its atom's basin swell, and the border between two atoms of one element moves easily. So a species' gain of Bader electrons overstates what the hole draws from the slab, most of all where its atom is bonded to the surface. A bond here is a distance within about 0.4 Å of the sum of two covalent radii.", "scale": "The calculation gives only differences, so each functional is made to match one measured line of each element, which no shift depends on: N 1s at 405.52 eV in NH3 gas (as given by Jana and Herbert, 2023); C 1s at 290.84 eV in CH4 gas (as given by Wang and Chong, 2025); Si 2p3/2 at 107.1 eV in SiH4 gas (our estimate from the 107.3 eV that Ozaki et al., 2016 give for Si 2p, which we take for the doublet's centre); O 1s at 539.9 eV in H2O gas (as given by Ozaki et al., 2016).", "known_errors": "Our lab check was on OH, water and small molecules on oxides, half of them on TiO₂. r²SCAN missed 14 measured shifts between two lines of one element in one sample by 0.30 eV on average, or 11% of their mean size (HSE06 by 0.31 eV and PBEsol by 0.29 eV), and by 1.1 at most, and had the right sign in 14 of the 14 of 0.2 eV or more. It missed 4 distances between lines of unlike elements by 0.34 eV on average, or 0.16% (HSE06 by 0.26 eV and PBEsol by 0.53 eV), and by 0.5 at most. That met our own marks. It had no case like this one, with such a species on this sort of substrate, so these values' errors may be larger. On the molecules by which we chose the PAW files, r²SCAN's shifts differed on average from those of all-electron PySCF, whose whole core relaxes, by 0.04 eV for N (1%; 8 molecules; 0.02 eV in the final-state part alone), 0.05 eV for C (1%; 10 molecules; 0.03 eV in the final-state part alone), 0.18 eV for Si (7%; 6 molecules; 0.11 eV in the final-state part alone) and 0.03 eV for O (2%; 8 molecules; 0.05 eV in the final-state part alone). In tests on a few insulators and semiconductors, a line moved by 0.03 eV on average and 0.16 at most with the holes twice as far apart, at the same coverage (21 holes, in PBEsol); by 0.03 eV on average and 0.10 at most with a thicker slab (9 holes, in PBEsol); by 0.01 eV on average and 0.08 at most with a finer k-mesh (15 holes, in PBEsol); by 0.03 eV on average and 0.13 at most with a cutoff of 600 eV and exact projectors (9 holes, in r²SCAN). Between our thin slabs of one compound, the distance of the substrate's own lines from each other varies by up to about 0.4 eV (0.7 in SrTiO₃). No shift of a surface species from a free molecule was checked against measurements, and such a one also has the error of the face's vacuum level. The lines are for this coverage, and include the field of the species in the other cells. In three PBEsol tests outside metals, a quarter of the coverage moved a line by 0.14 to 0.37 eV, or 14 to 27% of the species' change to the vacuum level. A line also depends on its structure: bonds 0.02 Å shorter moved one molecule's Hf 4f by 0.22 eV.", "substrate": {"about": "Its own lines are of a hole on one atom near the clean slab's middle, which is only 5 Å under its outermost atoms, moved by their initial-state shifts to the mean of that element's atoms there.", "binding_energy_eV": {"Si 2p3/2": {"r²SCAN": 108.81, "HSE06": 108.85, "PBEsol": 108.57}, "O 1s": {"r²SCAN": 538.17, "HSE06": 538.16, "PBEsol": 538.18}}, "standard_deviation_of_those_atoms'_levels_in_r²SCAN_eV": {"Si": 0.18, "O": 0.16}, "electronic_permittivity_in_the_slab's_middle_in_r²SCAN": 2.3, "change_of_the_vacuum_level_from_the_clean_face's_in_r²SCAN_eV": -1.04}, "lines": [{"line": "N 1s", "atom": "N1", "which_is": "N in BuNH2, bonded to 2 H and C, and to Si of the surface", "atoms_like_it_with_itself": 1, "bond_lengths_ang": {"H": [1.02, 1.02], "C": [1.5], "surface Si": [1.89]}, "height_over_the_clean_face's_outermost_heavy_atom_ang": 0.2, "binding_energy_eV": {"r²SCAN": 407.47, "HSE06": 407.53, "PBEsol": 407.44}, "shifts": [{"from": "free BuNH2's N bonded to 2 H and C", "eV": {"r²SCAN": 2.72, "HSE06": 2.75, "PBEsol": 2.64}, "initial-state_part_in_r²SCAN_eV": 3.79, "final-state_part_in_r²SCAN_eV": -1.07}], "in_r²SCAN": {"bader_charge_without_and_with_the_hole_e": [-1.37, -1.3], "species'_gain_of_bader_electrons_with_the_hole": 0.14, "correction_for_the_hole's_images_already_included_eV": 2.31}}, {"line": "C 1s", "atom": "C2", "which_is": "C in BuNH2, bonded to 2 H, N and C", "atoms_like_it_with_itself": 1, "bond_lengths_ang": {"H": [1.09, 1.09], "N": [1.5], "C": [1.52]}, "height_over_the_clean_face's_outermost_heavy_atom_ang": 0.7, "binding_energy_eV": {"r²SCAN": 292.52, "HSE06": 292.58, "PBEsol": 292.48}, "shifts": [{"from": "free BuNH2's C bonded to 2 H, N and C", "eV": {"r²SCAN": 1.25, "HSE06": 1.29, "PBEsol": 1.17}, "initial-state_part_in_r²SCAN_eV": 2.03, "final-state_part_in_r²SCAN_eV": -0.78}], "in_r²SCAN": {"bader_charge_without_and_with_the_hole_e": [0.29, -0.77], "species'_gain_of_bader_electrons_with_the_hole": 0.1, "correction_for_the_hole's_images_already_included_eV": 2.36}}, {"line": "C 1s", "atom": "C3", "which_is": "C in BuNH2, bonded to 3 H and C", "atoms_like_it_with_itself": 1, "bond_lengths_ang": {"H": [1.09, 1.09, 1.09], "C": [1.52]}, "height_over_the_clean_face's_outermost_heavy_atom_ang": 0.1, "binding_energy_eV": {"r²SCAN": 290.4, "HSE06": 290.41, "PBEsol": 290.37}, "shifts": [{"from": "free BuNH2's C bonded to 3 H and C", "eV": {"r²SCAN": -0.15, "HSE06": -0.15, "PBEsol": -0.21}, "initial-state_part_in_r²SCAN_eV": 0.62, "final-state_part_in_r²SCAN_eV": -0.77}], "in_r²SCAN": {"bader_charge_without_and_with_the_hole_e": [0.01, -1.11], "species'_gain_of_bader_electrons_with_the_hole": 0.05, "correction_for_the_hole's_images_already_included_eV": 2.33}}, {"line": "C 1s", "atom": "C4", "which_is": "C in BuNH2, bonded to 2 H and 2 C", "atoms_like_it_with_itself": 2, "bond_lengths_ang": {"H": [1.09, 1.1], "C": [1.52, 1.53]}, "height_over_the_clean_face's_outermost_heavy_atom_ang": 0.6, "binding_energy_eV": {"r²SCAN": 290.84, "HSE06": 290.87, "PBEsol": 290.85}, "shifts": [{"from": "free BuNH2's C bonded to 2 H and 2 C (the one at 290.58 eV in r²SCAN, 1.52 and 1.52 Å from its heavy neighbours)", "eV": {"HSE06": 0.26, "PBEsol": 0.21}, "initial-state_part_in_r²SCAN_eV": 0.95, "final-state_part_in_r²SCAN_eV": -0.68}], "in_r²SCAN": {"bader_charge_without_and_with_the_hole_e": [0.06, -1.09], "species'_gain_of_bader_electrons_with_the_hole": 0.06, "range_of_the_like_atoms'_initial-state_shifts_from_this_one_eV": [0.0, 0.29], "correction_for_the_hole's_images_already_included_eV": 2.37}}, {"line": "Si 2p3/2", "atom": "Si5", "which_is": "surface Si bonded to 4 O, and to N of the species", "atoms_like_it_with_itself": 1, "bond_lengths_ang": {"O": [1.69, 1.73, 1.74, 1.75], "species N": [1.89]}, "height_over_the_clean_face's_outermost_heavy_atom_ang": -1.5, "binding_energy_eV": {"r²SCAN": 109.22, "HSE06": 109.3, "PBEsol": 108.96}, "shifts": [{"from": "the substrate's own line", "eV": {"r²SCAN": 0.41, "HSE06": 0.45, "PBEsol": 0.39}, "initial-state_part_in_r²SCAN_eV": 0.67, "final-state_part_in_r²SCAN_eV": -0.26}], "in_r²SCAN": {"bader_charge_without_and_with_the_hole_e": [3.21, 3.29], "correction_for_the_hole's_images_already_included_eV": 2.17}}], "agreement_of_the_functionals": {"shifts_whose_sign_they_agree_on": 5, "shifts_whose_sign_they_disagree_on": 0, "their_mean_span": "0.08 eV, or 8% of the shifts' mean size"}, "clean_face's_top_atoms'_binding_energies_in_r²SCAN_eV": ["Si bonded to 4 O, 1.1 Å deep: 109.34"], "structure": {"about": "In Å, with z along the outward normal. The atoms with lines are numbered, and the rest of the species and the slab's nearest atoms follow.", "cell_ang": [[12.048, 0.0, 0.0], [-0.184, 12.041, 0.0], [0.0, 0.0, 22.0]], "atoms": ["N1 0.00 0.00 0.00", "C2 1.04 1.01 0.40", "C3 4.84 1.44 -0.18", "C4 3.43 1.71 0.32", "Si5 -0.70 0.16 -1.75", "C 2.41 0.69 -0.17", "H 5.19 0.46 0.12", "H 4.89 1.49 -1.27", "H 5.55 2.18 0.21", "H 3.42 1.72 1.42", "H 3.10 2.70 0.00", "H 2.72 -0.32 0.13", "H 2.36 0.70 -1.26", "H 1.09 1.02 1.49", "H 0.69 1.98 0.06", "H 0.37 -0.94 0.12", "H -0.80 0.10 0.61", "O 0.30 1.14 -2.70", "O -1.44 1.63 -1.21", "O -2.22 -0.68 -1.61", "O 0.27 -1.23 -2.21", "H 2.76 5.13 0.12", "O 1.89 4.91 -0.23", "O 2.45 -0.49 -3.67", "O 4.04 1.59 -3.87", "O 4.95 -0.74 -2.87", "O -2.05 0.65 -4.14", "O 6.98 -1.23 -1.24", "Si -2.77 2.44 -1.55", "O -3.96 1.27 -1.27", "Si 0.36 1.88 -4.11", "Si -3.82 -0.29 -1.83", "Si 1.42 -1.69 -3.25", "Si 3.98 -0.05 -3.97", "Si 5.73 -1.94 -2.09", "O -1.85 -1.98 -4.05", "O 4.57 -2.82 -1.26", "Si -2.81 -0.75 -4.44"]}, "run_times": ["the ground state of a slab in VASP, in PBEsol and then r²SCAN and then HSE06, with its answer to a field (111 atoms): 1,214 s on 16 vCPUs (AMD EPYC).", "a core hole of a slab in VASP, in PBEsol and then r²SCAN and then HSE06, 5 runs (111 atoms): 411 to 762 s each on 16 vCPUs (AMD EPYC, Intel Xeon)."]}